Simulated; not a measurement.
{"formula": "Tl2TeBr6", "space_group": "P4/mnc", "property": "relaxed structure and ground state", "method": {"name": "B3LYP", "program": "dft", "in_general": "The crystal is relaxed with density functional theory in a plane-wave PAW code, using B3LYP, a hybrid functional that was fitted to molecules, with a fifth of exact exchange, with spin. DFT starts from a learned potential's guess (PET-MAD or PET-OMat) where that lies near the starting structure, and from the starting structure too where the guess goes far. A few collinear magnetic orders are tried wherever a moment survives, and the relaxation keeps the starting symmetry unless such an order lowers it. All this is at 0 K, for perfectly ordered crystals, without zero-point energy, spin–orbit coupling, a Hubbard U or long-range dispersion forces. Here r²SCAN relaxes each crystal first and searches its magnetic orders. B3LYP then relaxes it again on a coarser k-mesh, and its energy is corrected to the usual mesh by the change that r²SCAN shows between the two. In HSE06, where we tested it, that leaves an error of about 2 meV per atom in an insulator, and up to 20 in a metal. Where both functionals give a crystal no moments and a gap of over 0.15 eV, and r²SCAN shows that the coarser mesh displaces its structure, that is corrected in the same way.", "caveats": ["Spin–orbit coupling, which is left out, may narrow this gap. In our tests on 202 insulators with thallium, pooled over methods from PBE and r²SCAN to hybrids and G₀W₀, it took 0.15 eV off the gap in the median, and up to 1.0."]}, "structure": {"cell": {"a": 7.847, "c": 11.447}, "sites": [["Tl", "4d", 0, 0.5, 0.25], ["Te", "2a", 0, 0, 0], ["Br", "4e", 0, 0, 0.2402], ["Br", "8h", 0.1805, 0.3004, 0]], "relaxed_in": "B3LYP", "starting_structure": "a measured one from the Crystallography Open Database", "before_relaxation": {"space_group": "P4/mnc", "cell": {"a": 7.468, "c": 10.682}, "sites": [["Tl", "4d", 0, 0.5, 0.25], ["Te", "2a", 0, 0, 0], ["Br", "4e", 0, 0, 0.255], ["Br", "8h", 0.2292, 0.2883, 0]]}}, "values": {"volume_Å3_per_atom": 39.16, "density_g_per_cm3": 4.79, "formation_energy_eV_per_atom": -0.681, "band_gap_eV": 3.29, "least_direct_gap_eV": 3.48, "magnetic_order": "none"}, "measured": ["Measured at an unlisted temperature: a = 7.468 Å and c = 10.682 Å (Journal of Alloys and Compounds 367, 115, 2004; COD 1533512). The relaxed volume is 18.3% larger. In the measured cell, the relaxed fractional coordinates put the farthest atom 0.38 Å from its measured place."], "notes_on_the_results": {"notes": ["Relaxed Tl₂TeBr₆: space group P4/mnc, 18 atoms in the primitive cell, 39.16 Å³ per atom, 4.79 g/cm³", "Neighbours: Tl has 8 Br (4 at 3.56 and 4 at 3.93 Å) [4 more Br at 4.48 Å]. Te has 6 Br at 2.75 Å [TeBr₆ octahedron]. Br1 has 1 Te at 2.75 Å and 4 Tl at 3.93 Å. Br2 has 1 Te at 2.75 Å and 2 Tl at 3.56 Å.", "DFT ends in this structure both from the starting structure and from a learned potential's guess. Those two relaxations were in r²SCAN, from whose result B3LYP went on.", "Formation energy: −0.681 eV per atom, from hcp Tl (space group P6_3/mmc), trigonal Te (space group P3_121) and solid Br₂ (space group Cmce).", "Magnetism: no moments.", "r²SCAN had relaxed the crystal to 33.94 Å³ per atom.", "Band gap (B3LYP): 3.29 eV, indirect, from Γ to R. The least direct gap is 3.48 eV, at R. Spin–orbit coupling, which is left out, may narrow this gap. In our tests on 202 insulators with thallium, pooled over methods from PBE and r²SCAN to hybrids and G₀W₀, it took 0.15 eV off the gap in the median, and up to 1.0. On this structure r²SCAN's gap is 2.49 eV, and its least direct gap is 2.66 eV."]}, "run_times": {"this_calculation": ["r²SCAN single point, 4 runs (18 atoms): from 19 s (8 k-points) to 37 s (64 k-points) on 4 vCPUs (Intel Xeon), summing to 1.8 min.", "r²SCAN relaxation, 2 runs (18 atoms, 18 k-points): 28 s (5 steps) and 34 s (6 steps) on 4 vCPUs (Intel Xeon).", "r²SCAN relaxation (18 atoms, 64 k-points, 2 steps): 12 s on 16 vCPUs (Intel Xeon).", "B3LYP relaxation (18 atoms, 8 k-points, 6 steps): 74 s on 16 vCPUs (Intel Xeon).", "r²SCAN single point with band energies, 3 runs (18 atoms, 18 k-points): from 7 s (bands at 23 k-points) to 9 s (bands at 26 k-points) on 16 vCPUs (Intel Xeon), summing to 24 s.", "r²SCAN single point with band energies (18 atoms, 18 k-points, bands at 12 k-points): 36 s on 4 vCPUs (Intel Xeon).", "B3LYP single point with band energies (18 atoms, 18 k-points, bands at 3 k-points): 32 s on 32 vCPUs (Intel Xeon).", "Together these used 60 vCPU-minutes."]}}